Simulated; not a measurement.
{"reaction": "[Fe(NH₃)₅(H₂O)]³⁺ + NH₃ ⇌ [Fe(NH₃)₆]³⁺ + H₂O", "what": "Binding of NH₃, to give Fe(III) with 6 × ammonia, at a net charge of +3", "ligand": {"name": "ammonia", "as_a_neutral_molecule": "NH₃", "SMILES_without_its_movable_protons,_and_with_its_donors_numbered": "[NH3:1]"}, "about": "An equilibrium in water at 25 °C and infinite dilution, of the sort that decides what wet etches, cleans and polishes dissolve and keep in solution. A complex here has one central atom, and is given in its lowest form found, with whatever number of bound waters that has. Ions and ligands are crossed to fill series, so many of these species would really precipitate, polymerise or react further, or form too slowly to be seen, and none of that is considered.", "series": ["Binding of NH₃, to give M(III) with 6 × ammonia, at a net charge of +3", "Binding of L, with a charge of 0, to give Fe(III) with 6 × L, at a net charge of +3", "Binding of NH₃, to give Fe(III) with n × ammonia, at a net charge of +3"], "method": {"solvent": "There are two models of the water, both inside a continuum. The fuller one gives each solute 12 explicit outer waters, beyond any that are bound to its centre. The other has no outer waters. The continuum has no hydrogen bonds, and hydrates small or highly charged ions too weakly, so without outer waters a reaction that neutralises charge is often too favourable by many powers of ten.", "structures": "The learned potential OrbMol-v2, with a cheap continuum and corrections from DFT, searched the number of bound waters, the donors, the protons' places, the shape and the conformation. The lowest forms were then relaxed in B3LYP-D4 by PySCF, in C-PCM water with SMD's radii, with def2-SVP on H to F, def2-TZVP on heavier atoms (less the main groups' f functions), and diffuse functions on N, chalcogens and halogens. They were ranked by their free energy in ωB97M-V, the main method, less 8 kJ/mol for each bound water, which is our estimate of its gain from outer waters. The lowest was given outer waters, as were any close second and any likely form with one or two more bound waters, which may last only among outer ones. The lowest of those was then taken, by that method and the potential's vibrations, or by DFT's own where those were in doubt. It's used in every method. The model with no outer waters uses the form from which that cluster was begun, which needn't be its own lowest. Except under its clusters, a species is described below as it is with no outer waters.", "outer_waters": "The learned potential searched about 250 arrangements of the outer waters on that form, and B3LYP-D4 relaxed the whole of the likeliest cluster in which the solute keeps its protons and ligands. Its vibrations are from one-sided differences of DFT's forces, less the potential's estimate of their anharmonic error. A solute X has the chemical potential of X(H₂O)₁₂, less that of (H₂O)₁₂ at a twelfth of the liquid's concentration. One minimum so stands for the liquid's many arrangements. Bound waters may come off as it relaxes, which leaves more than 12 outer ones, and those further ones are subtracted at water's own chemical potential. The solute's conformation isn't searched again among the waters, so it may keep an inner hydrogen bond that they would really open. A free ligand, or an ion with only water's ligands, usually has the mean of two or three independent searches. Any CCSD(T) value with outer waters is ωB97M-V's, plus what CCSD(T) changes in the reaction without them, in which each proton is for this counted as H₃O⁺ less H₂O. There is none if a species has another form among the waters.", "free_energies": "All methods share the terms for nuclear motion: a rigid rotor with B3LYP-D4's unscaled harmonic vibrations, from differences of its forces, with Grimme's free-rotor entropy for modes under about 100 cm⁻¹. Small imaginary wavenumbers, which waters' nearly free turns often give, count as real. The terms include the spin's multiplicity and the symmetry number, which for a complex and its clusters is that of its donors on the nearest ideal polyhedron, halved if it's chiral and its ligand isn't. A linear complex has the whole molecule's, if that is larger. Other forms, conformers and orbital degeneracy aren't counted. Solutes are at 1 mol/L, and water is the pure liquid.", "stand_ins": "So it searched again, with a closed-shell element standing in for the centre, for the forms of [Fe(NH₃)₅(H₂O)]³⁺, and for the forms of [Fe(NH₃)₆]³⁺. DFT relaxed both results with the real element, and the second was taken if it was clearly lower or a new form.", "energies": "Final energies are single points by PySCF, in the def2-TZVPD basis with density fitting, in SMD's continuum of water at 25 °C, with SMD18's radii for Br and I and at least 2 Å for each metal. Elements past Kr have def2's scalar-relativistic core potentials, and there is no other relativity, no spin–orbit coupling and no counterpoise correction. The second continuum is C-PCM, with 1.2 times the van der Waals radii (1.32 Å for H, and at least 2.4 Å for metals) and no surface tensions. The values in a vacuum are on the same structures. There most ions with two or more negative charges don't bind their last electrons, which only the basis holds in. Open shells are unrestricted. Several fillings of the centre's open shell were tried where its levels lie close.", "water": "With outer waters, a water molecule's chemical potential is the step from (H₂O)₁₂ to (H₂O)₁₃, by the means of about 16 searches of each. Without them, it's that of one molecule in the continuum, at 55.34 mol/L.", "properties": "Charges, spins and Wiberg's bond orders are of ωB97M-V's orbitals in SMD, in intrinsic atomic orbitals that are built on the free atoms' Hartree–Fock orbitals. The frontier levels are that calculation's too, where the lowest empty one is often a diffuse state, and the dipole is about the centre of mass.", "tests": "Of 464 species that were searched again with twice the starts, 13 came out over 14 kJ/mol lower with outer waters, which is 2.5 powers of ten in a constant, and 13 as much higher. The largest fall was 25 kJ/mol. Of 925 searches of outer waters on ions that had several, 1 ended over 25 kJ/mol above their middle one, or the lower of two. Such a stray is left out, but wouldn't be noticed in a complex with a ligand, which nearly always has only one. In 189 reactions with no outer waters, ωB97M-V/def2-QZVPPD was 2.9 kJ/mol from the main method on average (4.2% of their free energies' mean size). In 189 reactions with no outer waters, ωB97M-V by Psi4 was 0.9 kJ/mol from the main method on average (1.3% of their free energies' mean size).", "runs": "The runs below include those on rival forms, whose warnings needn't apply to the forms that are used."}, "results": [{"model": "with 12 outer waters", "equation": "[Fe(NH₃)₅(H₂O)]³⁺ + NH₃ ⇌ [Fe(NH₃)₆]³⁺ + H₂O", "known_error": "Against 553 binding constants that were measured, or follow from measured constants, ωB97M-V's values with 12 outer waters were 2.5 powers of ten off on average (50% of their mean size), with a mean error of +1.8. The other methods' average misses were: PBE0-D3(BJ) 3.3, r²SCAN-D4 2.9, CCSD(T) 2.5 (on 131). Between like-charged cases that differ only in the ion or the ligand, the 2741 changes were off by 67% of their measured mean size, and 92% of the 1754 of a power of ten or more had the right sign. Within one oxidation state, the 2708 changes were off by 67% of their measured mean size, and 92% of the 1736 of a power of ten or more had the right sign. The check of ωB97M-V, whose marks were 2 powers of ten, 50% and 85%, was missed. For the 270 with a ligand that we class, like this one, as binding by one donor, the mean error was +0.3, with a standard deviation of 1.9. For the 19 with this ion, the mean error was +2.4, with a standard deviation of 4.2. For the 23 with this ligand, the mean error was +1.3, with a standard deviation of 1.1. Too few have this case's charges to give an error for those.", "scatter": "Independent searches of one solute's outer waters scatter by about 6 kJ/mol, which here is a standard deviation of about 1.5 in the value.", "log₁₀ K of binding": {"ωB97M-V": 3.2, "PBE0-D3(BJ)": 3.5, "r²SCAN-D4": 2.2}, "agreement": "The 3 methods agree in sign, and span 1.3, or 41% of ωB97M-V's value. They share the structures and the model of the water, whose errors aren't in that spread."}, {"model": "with no outer waters", "equation": "[Fe(NH₃)₅(H₂O)]³⁺ + NH₃ ⇌ [Fe(NH₃)₆]³⁺ + H₂O", "known_error": "Against 553 binding constants that were measured, or follow from measured constants, ωB97M-V's values with no outer waters were 9.3 powers of ten off on average (185% of their mean size), with a mean error of +9.3. The other methods' average misses were: PBE0-D3(BJ) 10.0, r²SCAN-D4 10.1, LC-ωPBE-D3(BJ) 10.4, CCSD(T) 9.1 (on 188). Between like-charged cases that differ only in the ion or the ligand, the 2741 changes were off by 121% of their measured mean size, and 93% of the 1754 of a power of ten or more had the right sign. Within one oxidation state, the 2708 changes were off by 120% of their measured mean size, and 93% of the 1736 of a power of ten or more had the right sign. The check of ωB97M-V, whose marks were 2 powers of ten, 50% and 85%, was missed. For the 270 with a ligand that we class, like this one, as binding by one donor, the mean error was +6.9, with a standard deviation of 5.1. For the 19 with this ion, the mean error was +18.2, with a standard deviation of 9.7. For the 23 with this ligand, the mean error was +3.0, with a standard deviation of 1.5. Too few have this case's charges to give an error for those.", "log₁₀ K of binding": {"ωB97M-V": 6.3, "PBE0-D3(BJ)": 7.1, "r²SCAN-D4": 6.5, "LC-ωPBE-D3(BJ)": 7.5}, "agreement": "The 4 methods agree in sign, and span 1.2, or 19% of ωB97M-V's value. They share the structures and the model of the water, whose errors aren't in that spread.", "in_another_continuum": {"ωB97M-V in C-PCM": 6.6}}], "free_energy's_parts_kJ_per_mol": {"ωB97M-V energy in a vacuum": -64.4, "ωB97M-V SMD solvation": 7.8, "B3LYP-D4 nuclear motion, with spin and symmetry": 20.4, "total with no outer waters": -36.1, "ωB97M-V change to the model with outer waters": 18.0, "total with 12 outer waters": -18.1}, "species": [{"species": "[Fe(NH₃)₅(H₂O)]³⁺", "spin": "doublet", "spins_tried": ["sextet", "doublet"], "ωB97M-V_⟨S²⟩": 0.774, "coordination_number": 6, "shape": "octahedral", "opposite_each_other": ["H₂O and NH₃", "NH₃ and NH₃", "NH₃ and NH₃"], "bonds_to_the_centre": [{"donor": "NH₃", "B3LYP-D4_lengths_Å": [1.979, 2.002, 2.004, 2.005, 2.008], "ωB97M-V_bond_orders": [0.46, 0.4, 0.4, 0.4, 0.39]}, {"donor": "H₂O", "B3LYP-D4_lengths_Å": [1.983], "ωB97M-V_bond_orders": [0.29]}], "ωB97M-V_charges_e": {"Fe": 1.4, "NH₃, on average": 0.28, "H₂O": 0.19}, "ωB97M-V_spin_on_the_centre": 1.09, "most_positive_proton": {"on": "O", "ωB97M-V_charge_e": 0.451, "B3LYP-D4_bond_length_Å": 0.973}, "ωB97M-V_levels_eV": {"highest filled": -11.533, "lowest empty": -0.816}, "ωB97M-V_dipole_D": 1.46, "ωB97M-V_SMD_solvation_energy_kJ_per_mol": -1857.4, "B3LYP-D4_zero_point_energy_kJ_per_mol": 589.6, "symmetry_number": 4, "searched": {"relaxations by the learned potential": 1320, "constitutions ranked by DFT": 22, "forms that DFT began to relax": 32}, "other_forms": [{"form": "[Fe(NH₃)₅(H₂O)]³⁺", "spin": "sextet", "shape": "octahedral", "donors": {"NH₃": 5, "H₂O": 1}, "free_energy_above_it_with_no_outer_waters_kJ_per_mol": {"ωB97M-V": -6.8, "PBE0-D3(BJ)": -35.4, "r²SCAN-D4": 1.2, "LC-ωPBE-D3(BJ)": 7.3}}], "forms_compared_with_outer_waters": {"about": "Each is from its own search, and as DFT left it. Their free energies are by ωB97M-V and the learned potential's vibrations, and are unsure by about 10 kJ/mol. ", "forms": [{"form": "[Fe(NH₃)₅(H₂O)]³⁺", "spin": "doublet", "shape": "octahedral", "donors": {"NH₃": 5, "H₂O": 1}, "free_energy_kJ_per_mol": 0}, {"form": "[Fe(NH₃)₅(H₂O)]³⁺", "spin": "sextet", "shape": "octahedral", "donors": {"NH₃": 5, "H₂O": 1}, "free_energy_kJ_per_mol": 29}]}, "its_clusters_with_outer_waters": [{"hydrogen_bonds_given_to_the_outer_waters": 10, "hydrogen_bonds_taken_from_them": 0, "ωB97M-V_charge_on_them_e": 0.46, "B3LYP-D4_bonds_to_the_centre_Å": {"NH₃": [1.983, 2.003, 2.004, 2.007, 2.007], "H₂O": [1.964]}, "ωB97M-V_chemical_potential_less_that_with_no_outer_waters_kJ_per_mol": -21.9}]}, {"species": "NH₃", "spin": "singlet", "most_positive_proton": {"on": "N", "ωB97M-V_charge_e": 0.304, "B3LYP-D4_bond_length_Å": 1.023}, "ωB97M-V_most_negative_donor's_charge_e": -0.91, "ωB97M-V_levels_eV": {"highest filled": -10.225, "lowest empty": 1.528}, "ωB97M-V_dipole_D": 2.06, "ωB97M-V_SMD_solvation_energy_kJ_per_mol": -13.8, "B3LYP-D4_zero_point_energy_kJ_per_mol": 88.7, "symmetry_number": 3, "searched": {"relaxations by the learned potential": 88, "constitutions ranked by DFT": 1, "forms that DFT began to relax": 1}, "its_clusters_with_outer_waters": [{"hydrogen_bonds_given_to_the_outer_waters": 0, "hydrogen_bonds_taken_from_them": 1, "ωB97M-V_charge_on_them_e": -0.11, "ωB97M-V_chemical_potential_less_that_with_no_outer_waters_kJ_per_mol": 13.4}, {"hydrogen_bonds_given_to_the_outer_waters": 0, "hydrogen_bonds_taken_from_them": 1, "ωB97M-V_charge_on_them_e": -0.12, "ωB97M-V_chemical_potential_less_that_with_no_outer_waters_kJ_per_mol": 7.4}, {"hydrogen_bonds_given_to_the_outer_waters": 1, "hydrogen_bonds_taken_from_them": 1, "ωB97M-V_charge_on_them_e": -0.1, "ωB97M-V_chemical_potential_less_that_with_no_outer_waters_kJ_per_mol": 12.0}]}, {"species": "[Fe(NH₃)₆]³⁺", "spin": "doublet", "spins_tried": ["sextet", "doublet"], "ωB97M-V_⟨S²⟩": 0.77, "coordination_number": 6, "shape": "octahedral", "bonds_to_the_centre": [{"donor": "NH₃", "B3LYP-D4_lengths_Å": [2.007, 2.009, 2.009, 2.011, 2.012, 2.013], "ωB97M-V_bond_orders": [0.39, 0.39, 0.39, 0.39, 0.39, 0.39]}], "ωB97M-V_charges_e": {"Fe": 1.37, "NH₃, on average": 0.27}, "ωB97M-V_spin_on_the_centre": 1.1, "most_positive_proton": {"on": "N", "ωB97M-V_charge_e": 0.352, "B3LYP-D4_bond_length_Å": 1.026}, "ωB97M-V_levels_eV": {"highest filled": -11.387, "lowest empty": -0.669}, "ωB97M-V_dipole_D": 0.09, "ωB97M-V_SMD_solvation_energy_kJ_per_mol": -1832.6, "B3LYP-D4_zero_point_energy_kJ_per_mol": 627.6, "B3LYP-D4_symmetric_stretch_of_the_bonds_to_the_centre_cm⁻¹": 467, "symmetry_number": 24, "searched": {"relaxations by the learned potential": 1584, "constitutions ranked by DFT": 7, "forms that DFT began to relax": 18}, "other_forms": [{"form": "[Fe(NH₃)₆]³⁺", "spin": "sextet", "shape": "octahedral", "donors": {"NH₃": 6}, "free_energy_above_it_with_no_outer_waters_kJ_per_mol": {"ωB97M-V": 5.1, "PBE0-D3(BJ)": -23.1, "r²SCAN-D4": 14.3, "LC-ωPBE-D3(BJ)": 20.2}}], "B3LYP-D4_harmonic_wavenumbers_cm⁻¹": "38i 69 100 106 124 138 199 207 236 252 266 275 284 294 306 416 416 462 467 474 476 690 702 704 738 748 770 775 782 786 797 801 818 1306 1308 1324 1326 1332 1358 1580 1584 1587 1588 1591 1592 1596 1599 1601 1602 1611 1612 3435 3436 3437 3437 3438 3442 3532 3534 3536 3538 3540 3540 3540 3541 3544 3545 3546 3547", "B3LYP-D4_atoms_Å": "Fe 0.000 0.000 0.000; N -1.699 -0.366 1.012; H -1.522 -0.898 1.870; H -2.176 0.493 1.304; H -2.385 -0.910 0.479; N -0.672 -0.856 -1.693; H -0.745 -0.189 -2.468; H -1.597 -1.286 -1.594; H -0.047 -1.601 -2.018; N 1.737 0.392 -0.931; H 2.522 -0.082 -0.470; H 1.969 1.390 -0.926; H 1.760 0.092 -1.910; N -0.735 1.770 -0.598; H -0.807 2.458 0.158; H -1.684 1.662 -0.972; H -0.186 2.208 -1.344; N 0.744 0.866 1.653; H 1.074 1.821 1.477; H 0.072 0.930 2.425; H 1.551 0.352 2.021; N 0.628 -1.826 0.567; H -0.101 -2.533 0.429; H 1.444 -2.151 0.039; H 0.885 -1.872 1.558", "forms_compared_with_outer_waters": {"about": "Each is from its own search, and as DFT left it. Their free energies are by ωB97M-V and the learned potential's vibrations, and are unsure by about 10 kJ/mol. ", "forms": [{"form": "[Fe(NH₃)₆]³⁺", "spin": "doublet", "shape": "octahedral", "donors": {"NH₃": 6}, "free_energy_kJ_per_mol": 0}, {"form": "[Fe(NH₃)₆]³⁺", "spin": "sextet", "shape": "octahedral", "donors": {"NH₃": 6}, "free_energy_kJ_per_mol": 20}]}, "its_clusters_with_outer_waters": [{"hydrogen_bonds_given_to_the_outer_waters": 11, "hydrogen_bonds_taken_from_them": 0, "ωB97M-V_charge_on_them_e": 0.37, "B3LYP-D4_bonds_to_the_centre_Å": {"NH₃": [2.006, 2.008, 2.008, 2.009, 2.009, 2.015]}, "ωB97M-V_chemical_potential_less_that_with_no_outer_waters_kJ_per_mol": -2.0}], "the_first_cluster's_B3LYP-D4_atoms_Å": "Fe 0.000 0.000 0.000; N -1.653 -0.585 0.980; H -1.429 -1.017 1.888; H -2.267 0.205 1.195; H -2.215 -1.262 0.450; N -0.508 -1.111 -1.591; H -0.513 -0.542 -2.442; H -1.443 -1.530 -1.510; H 0.156 -1.879 -1.763; N 1.666 0.619 -0.936; H 2.501 0.387 -0.390; H 1.662 1.639 -1.066; H 1.809 0.186 -1.857; N -1.055 1.551 -0.716; H -1.588 2.009 0.037; H -1.730 1.276 -1.433; H -0.449 2.273 -1.122; N 0.583 1.157 1.544; H 0.648 2.143 1.275; H -0.057 1.128 2.347; H 1.508 0.892 1.892; N 1.011 -1.559 0.761; H 0.735 -2.453 0.349; H 2.028 -1.473 0.639; H 0.850 -1.643 1.768; O 4.898 -0.513 -2.108; H 5.098 0.430 -2.211; H 4.068 -0.661 -2.627; O 3.448 -3.846 -0.234; H 3.075 -4.270 0.554; H 3.698 -2.936 0.059; O 1.204 3.574 -1.033; H 0.761 3.954 -0.236; H 1.279 4.305 -1.664; O -1.541 1.248 3.837; H -1.172 1.649 4.637; H -1.373 0.276 3.915; O -2.288 2.775 1.699; H -2.101 2.232 2.502; H -3.147 3.196 1.853; O 1.788 -1.421 4.044; H 2.181 -0.633 3.637; H 2.267 -2.166 3.648; O 3.973 -1.200 0.346; H 4.614 -0.994 1.041; H 4.386 -0.902 -0.507; O 1.549 -3.244 -2.095; H 2.218 -3.522 -1.418; H 1.382 -4.028 -2.639; O 2.508 -1.016 -3.339; H 2.172 -1.877 -2.982; H 2.463 -1.091 -4.303; O -0.153 4.442 1.186; H -0.930 3.880 1.424; H 0.324 4.589 2.017; O -3.154 -2.366 -0.919; H -4.023 -2.080 -1.243; H -3.217 -3.332 -0.859; O -0.947 -1.408 3.779; H -1.351 -2.020 4.412; H 0.028 -1.474 3.919"}], "run_times": ["a search by a learned potential (OrbMol-v2, with a cheap continuum), with single points by B3LYP-D4 in C-PCM water in PySCF, 6 runs (25 to 28 atoms): 151 to 246 s each on 16 vCPUs (AMD EPYC, Intel Xeon).", "relaxation of the likeliest forms by B3LYP-D4 in C-PCM water, in PySCF, 9 runs (24 to 27 atoms): 284 to 1,390 s each on 8 vCPUs (AMD EPYC, Intel Xeon).", "a search by a learned potential (OrbMol-v2, with a cheap continuum), with single points and forces by B3LYP-D4 in C-PCM water in PySCF, 4 runs (25 to 28 atoms): 190 to 291 s each on 16 vCPUs (AMD EPYC).", "a search by a learned potential (OrbMol-v2, with a cheap continuum and a closed-shell stand-in for the centre), with single points and forces by B3LYP-D4 in C-PCM water in PySCF, 2 runs (25 to 27 atoms): 219 to 225 s each on 16 vCPUs (AMD EPYC, Intel Xeon).", "a search by a learned potential (OrbMol-v2, with a cheap continuum), with single points by B3LYP-D4 in C-PCM water in PySCF, 2 runs (3 to 4 atoms): 18 to 19 s each on 8 vCPUs (AMD EPYC, Intel Xeon).", "relaxation of the likeliest forms by B3LYP-D4 in C-PCM water, in PySCF, 2 runs (3 to 4 atoms): 17 to 23 s each on 4 vCPUs (AMD EPYC).", "vibrations by B3LYP-D4 in C-PCM water, in PySCF, 2 runs (3 to 4 atoms): 5 to 7 s each on 4 vCPUs (AMD EPYC).", "def2-TZVPD single points in PySCF, in four functionals in SMD water, and in ωB97M-V also in C-PCM and a vacuum, 12 runs (3 to 25 atoms): 11 to 961 s each on 4 vCPUs (AMD EPYC, Intel Xeon).", "vibrations by B3LYP-D4 in C-PCM water, in PySCF, 4 runs (24 to 25 atoms): 587 to 916 s each on 16 vCPUs (AMD EPYC, Intel Xeon).", "a search of outer waters by a learned potential (OrbMol-v2, with a cheap continuum), 7 runs (40 to 61 atoms): 514 to 1,186 s each on 32 vCPUs (AMD EPYC).", "relaxation with outer waters by B3LYP-D4 in C-PCM water, in PySCF, 7 runs (40 to 61 atoms): 252 to 2,108 s each on 16 vCPUs (AMD EPYC, Intel Xeon).", "def2-TZVPD single points in PySCF, in three functionals in SMD water, 4 runs (60 to 61 atoms): 1,557 to 2,469 s each on 16 vCPUs (AMD EPYC, Intel Xeon).", "vibrations with outer waters by B3LYP-D4 in C-PCM water, in PySCF, 11 runs (40 to 61 atoms): 763 to 2,472 s each on 32 vCPUs (AMD EPYC, Intel Xeon).", "def2-TZVPD single points in PySCF, in three functionals in SMD water, 3 runs (40 atoms): 663 to 699 s each on 8 vCPUs (AMD EPYC)."]}